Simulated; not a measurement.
{"formula": "PdCu4Al5", "space_group": "P4/mmm", "property": "optical response and colour of a metal", "method": {"name": "r²SCAN", "program": "dft", "known_error": "In our tests on 21 metals, its reflectance near 633 nm missed the measured one by 4 percentage points in the median, but by 19 to 28 in copper, TiN and AuAl₂, and in an earlier test by 38 in VN."}, "notes": ["The spectrum is that of independent particles, without local fields or spin–orbit coupling. The free electrons' damping isn't calculated, but taken as 0.1 eV. The transitions between bands are smeared by 0.1 eV, and their lifetimes, which would smooth peaks and dips, are left out.", "A reflectance is a flat surface's at normal incidence, and the colour is that of its mirror reflection in daylight. They and ε are means over polarisations. The film is free-standing and has that mean ε, and the sunlight is AM1.5G. The sphere is far smaller than the wavelength, and a value for a range is a mean over photon energy.", "r²SCAN puts the filled d bands of Cu too high, so any transitions from them begin too low, in a true metal by some tenths of an eV.", "The lowest plasmon is taken as the first energy at which ε₁ rises through zero with an ε₂ under 2, or under 5 if that zero is sharp. The strongest peak of energy loss can lie far higher. Over 8 eV ε₁ often grazes zero, so the plasmon can be many eV wide, and another zero could have counted. Its energy hasn't been tested against measurement."], "values": {"unscreened_plasma_energy_of_free_electrons_eV": 6.28, "least_unscreened_plasma_energy_over_polarisations_eV": 4.91, "polarisation_of_plasmon_and_onset": "across c", "lowest_plasmon_eV": 16.73, "interband_onset_eV": null, "reflectance_percent": {"450 nm": 68, "550 nm": 71, "633 nm": 69, "650 nm": 69}, "permittivity_at_633_nm": {"ε1": -13, "ε2": 29}, "interband_ε2": {"0.5 eV": 53, "0.75 eV": 55, "1 eV": 37, "1.25 eV": 36, "1.5 eV": 34, "2 eV": 28, "3 eV": 13, "5 eV": 5.6}, "plasmonic_quality_−ε1/ε2_at_633_nm": 0.43, "colour_CIELAB": {"L*": 87, "a*": -2, "b*": 2, "C*": 3}, "sunlight_absorbed_by_an_opaque_piece_percent": 28, "daylight_through_a_10_nm_film_percent": 15, "width_of_hyperbolic_range_eV": 0.0, "absorption_of_a_small_sphere_in_water_um2_per_um3": {"400 to 700 nm": 11, "700 to 1350 nm": 3.3}, "mean_interband_ε2_from_800_to_2500_nm": 42}, "structure": {"cell": {"a": 3.047, "c": 14.226}, "sites": [["Pd", "1a", 0, 0, 0], ["Cu", "2g", 0, 0, 0.207], ["Cu", "2g", 0, 0, 0.4026], ["Al", "1d", 0.5, 0.5, 0.5], ["Al", "2h", 0.5, 0.5, 0.1051], ["Al", "2h", 0.5, 0.5, 0.3035]], "relaxed_in": "r²SCAN", "starting_structure": "a calculated one from the Alexandria database"}, "ground_state": {"method": "r²SCAN", "program": "dft", "energy_above_hull_meV_per_atom": 44, "magnetic_order": "none"}, "notes_on_the_results": {"notes": ["The free electrons' plasma energy is 6.28 eV (6.9 across c and 4.9 along c). The plasmon is given for light polarised across c, where the crystal conducts best. With the transitions between bands, the lowest plasmon lies at 16.73 eV, where that polarisation's ε₁ rises through zero and ε₂, with the free electrons' part, is 0.66.", "For light polarised across c, the ε₂ of the transitions between bands is already over 1 at 0.3 eV, the lowest energy that is looked at, so no onset is given. A clear window, in which it stays under 1 just above the plasmon, is looked for only where the plasmon lies under 5 eV.", "At 633 nm, depending on the polarisation, it reflects 71% across c and 64% along c, a contrast of 8 points by the unrounded values.", "The absorption of a small sphere of it in water has no strong, clear peak between 0.5 and 5 eV, but rises to 92 μm² per μm³ by 5 eV. The sphere's plasmon needs ε₁ near −3.5 and a small ε₂.", "From 1.10 eV to 1.76 eV, ε₁ is negative for one polarisation and positive for another. But to count as hyperbolic it has to be larger in size than ε₂ in both, and no such range is 0.05 eV wide. Within that stretch it comes nearest at 1.24 eV, where ε is −27 + 41i across c and 8.0 + 32i along c."]}, "run_times": {"this_property": ["r²SCAN single point with independent-particle optics (10 atoms, 484 k-points, 242-point k-mesh for the optics, 104 bands, k·p interpolation between the k-points): 94 s on 4 vCPUs (AMD EPYC)."]}}